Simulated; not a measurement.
{"formula": "Ca2Au12Zn5", "space_group": "R-3m", "property": "Bader charges", "method": {"name": "r²SCAN, with Bader's analysis of the density", "program": "our DFT code", "known_error": "In our tests on over 100 crystals, our DFT code's and VASP's mean charges of an element differed by 0.01 e in the median, and by about 0.3 e at most, in perchlorates, where our DFT code's match a calculation with all the electrons."}, "notes": ["Sites are numbered by element in the order of the structure's list, and are given only where an element's atoms differ by 0.05 e or more.", "A Bader charge is not an oxidation state: in a salt it's usually smaller, and in an alloy it also counts how the atoms share the space.", "Our own script averages the atoms' charges, and gives any maximum of the density on a bond between two like atoms of a non-metal or metalloid to those atoms.", "Electrons between the atoms, as in an electride, count as an atom's unless the density has a maximum there.", "The values leave out spin–orbit coupling."], "structure": {"cell": {"a": 9.329, "c": 13.951}, "sites": [["Ca", "6c", 0, 0, 0.3488], ["Au", "18f", 0.3061, 0, 0], ["Au", "18h", 0.1556, 0.8444, 0.1805], ["Zn", "6c", 0, 0, 0.0963], ["Zn", "9d", 0.5, 0, 0.5]], "relaxed_in": "r²SCAN", "starting_structure": "a calculated one from the Alexandria database"}, "values": {"mean_charges_e": {"Ca": 1.52, "Au": -0.46, "Zn": 0.49}, "charges_of_unlike_sites_e": {"Au1": -0.42, "Au2": -0.5, "Zn1": 0.37, "Zn2": 0.57}, "mean_basin_volumes_Å3": {"Ca": 14.5, "Au": 21.5, "Zn": 12.7}}, "ground_state": {"method": "r²SCAN", "program": "our DFT code", "energy_above_hull_meV_per_atom": 57, "magnetic_order": "none"}, "run_times": {"this_property": ["Our DFT code, r²SCAN single point with Bader charges (19 atoms, 7×7×7 k-mesh): 35 s on 16 vCPUs (Intel Xeon)."]}}